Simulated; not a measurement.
{"formula": "ScCrMnC2", "space_group": "C2/m", "property": "altermagnetism and spin splitting", "method": {"name": "r²SCAN", "program": "dft", "known_error": "Its classing of a given order agreed with a second analysis for all 137 antiferromagnets in our tests, so it is as sure as the calculated order and structure."}, "notes": ["In the calculated order, spins are parallel out to 4.27 Å, and opposed in all of the Mn–Mn pairs at 4.48 Å and in none of the Cr–Mn pairs at 4.99 Å. The real crystal's pattern can be another.", "The remaining notes are on the crystal's structure and ground state.", "r²SCAN puts the magnetic metals Cr, Fe and Co too low in energy beside many of their compounds, so one that has been made can seem unstable, most of all where that element is among its competing phases.", "r²SCAN can give a metal moments that are too large, or that the real one lacks, and can choose the wrong order."], "structure": {"cell": {"a": 11.411, "b": 3.203, "c": 7.81, "beta": 127.57}, "sites": [["Sc", "4i", 0.1934, 0, 0.1179], ["Cr", "4i", 0.3614, 0, 0.5977], ["Mn", "4i", 0.0549, 0, 0.682], ["C", "4i", 0.177, 0, 0.5829], ["C", "4i", 0.4153, 0, 0.1599]], "relaxed_in": "r²SCAN", "starting_structure": "a calculated one from the Alexandria database"}, "values": {"is_altermagnet": false, "largest_spin_moment_within_a_sphere_μB": 1.4}, "ground_state": {"method": "r²SCAN", "program": "dft", "energy_above_hull_meV_per_atom": 104, "magnetic_order": "antiferromagnetic"}, "notes_on_the_results": {"notes": ["It isn't an altermagnet, since a translation takes one spin's atoms to the other's, which makes the two spins' bands the same at every k-point. None of the orders that were searched is one."]}}